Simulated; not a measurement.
{"formula": "NbCoAl", "space_group": "P-62m", "property": "magnetic ordering temperature, exchange couplings and magnons", "method": {"name": "r²SCAN linear response, with a classical Monte Carlo", "program": "The DFT code and UppASD 6.0.2"}, "notes": ["These values belong to the calculated collinear order, which may well not be the real one, and another order would have others.", "The spins are turned slightly, with all the electrons free to relax, and the energy is mapped on E = −Σ J e·e over pairs of unit vectors, so a positive J favours parallel spins.", "The Curie–Weiss temperature is much rougher than an ordering temperature, and can have the wrong sign where couplings compete.", "A coupling's neighbours are the number of such pairs that an atom of its first site has, on average.", "An element's sites are numbered as they come in the structure.", "The remaining notes are on the crystal's structure and ground state.", "r²SCAN puts the magnetic metals Cr, Fe and Co too low in energy beside many of their compounds, so one that has been made can seem unstable, most of all where that element is among its competing phases.", "r²SCAN can give a metal moments that are too large, or that the real one lacks, and can choose the wrong order."], "caution": "Some of these results are doubtful; see the notes after them.", "values": {"curie_temperature_K": 290, "mean_field_temperature_K": 399, "curie_weiss_temperature_K": 295, "model_keeps_the_order": true, "magnon_bandwidth_meV": 484, "spin_wave_stiffness_meV_Å2": 482, "exchange_stiffness_pJ_per_m": 4.6, "mean_spins_with_what_they_induce_μB": {"Co1": 0.84, "Co2": 1.12}, "chief_couplings": [{"pair": "Co1–Co1", "distance_Å": 3.08, "neighbours": 2, "J_meV": 31.7}, {"pair": "Co2–Co2", "distance_Å": 3.08, "neighbours": 2, "J_meV": 14.2}, {"pair": "Co2–Co2", "distance_Å": 4.01, "neighbours": 3, "J_meV": 2.8}, {"pair": "Co2–Co2", "distance_Å": 5.06, "neighbours": 6, "J_meV": 2.2}, {"pair": "Co2–Co2", "distance_Å": 6.16, "neighbours": 2, "J_meV": -4.6}, {"pair": "Co1–Co2", "distance_Å": 4.3, "neighbours": 12, "J_meV": 3.4}]}, "structure": {"cell": {"a": 6.948, "c": 3.078}, "sites": [["Nb", "3f", 0.3924, 0, 0], ["Co", "1a", 0, 0, 0], ["Co", "2d", "1/3", "2/3", 0.5], ["Al", "3g", 0.733, 0, 0.5]], "relaxed_in": "r²SCAN", "starting_structure": "a calculated one from the Alexandria database"}, "ground_state": {"method": "r²SCAN", "program": "dft", "energy_above_hull_meV_per_atom": 106, "magnetic_order": "ferromagnetic"}, "notes_on_the_results": {"notes": ["In this calculation it is a metal.", "All of one atom's couplings add up to: Co1 +137, Co2 +61.0 meV. The model fades them out between 12 and 24 Å, and each sum is of the faded ones, though the chief couplings are given whole.", "In the model this order is stable against every small turn, so no spiral, canting or other order lies lower.", "Moments this small change their size as they turn, which the model leaves out, so the temperatures may be wrong by a factor of two or more.", "The magnons are from linear spin-wave theory without anisotropy. The higher magnons would be broadened by the electrons' spin flips. The model holds these small moments at a fixed size, so its magnons may be far off.", "The response is on a k-mesh of 784 points, with a smearing of 0.1 eV.", "A metal's distant couplings converge slowly. In our test on 142 metals of up to 16 atoms, by the force theorem, a k-mesh 1.5 times as fine, with the couplings faded out by 36 Å, changed the mean-field temperature by a median 1%. It changed those stiffnesses and magnon speeds that we would give as values by a median 3%, and one in ten by over 14%, and it reversed the order's stability against small turns in 9 of the metals."]}, "run_times": {"this_property": ["r²SCAN single point (9 atoms, 144 k-points, spin-polarised, light settings): 14 s on 4 vCPUs (Intel Xeon).", "r²SCAN single point with exchange couplings (9 atoms, 784 k-points, spin-polarised): 6.0 min on 8 vCPUs (Intel Xeon).", "UppASD, classical Heisenberg Monte Carlo temperature scan with the model's ground state and spin waves (3 spins and 1,995 couplings per cell, supercells of some thousands of spins): 3.5 min on 4 vCPUs (AMD EPYC).", "Together these used 63 vCPU-minutes."]}}